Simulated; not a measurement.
{"formula": "Ca2PBr", "space_group": "R-3m", "property": "spin–orbit splittings at the band edges", "method": {"name": "r²SCAN with spin–orbit coupling", "program": "dft", "known_error": "In our tests on 11 semiconductors with no atom heavier than tellurium, r²SCAN's split-off energies were typically 5% under the measured ones (in Carrier and Wei, arXiv:cond-mat/0403409), while its gaps are usually too narrow, and its spin splittings have had only one test against measurement (Sakano et al., arXiv:1205.3005)."}, "notes": ["The bands, and so the gap, were made self-consistent with spin–orbit coupling, with no atom moved.", "The crystal has an inversion, which with time reversal keeps every level twofold, so no band's spins are split.", "Coordinates of k are in the reciprocal axes of the conventional cell.", "The remaining notes are on the crystal's structure and ground state.", "The gap in r²SCAN+rVV10 is typically 20 to 30% too narrow, by our tests."], "structure": {"cell": {"a": 4.207, "c": 20.867}, "sites": [["Ca", "6c", 0, 0, 0.2649], ["P", "3a", 0, 0, 0], ["Br", "3b", 0, 0, 0.5]], "relaxed_in": "r²SCAN+rVV10", "starting_structure": "a calculated one, made by putting other elements into a structure from the Materials Project or the Crystallography Open Database and relaxing it with the learned potential PET-OMat"}, "values": {"r²SCAN_gap_without_the_coupling_eV": 1.85, "r²SCAN_gap_with_the_coupling_eV": 1.83, "valence_top_at": "Γ", "conduction_bottom_at": "zone-boundary point k = (0, 0.5, 1)", "valence_spin_splitting_meV": 0, "valence_spin_splitting_coefficient_α_eV_Å": 0, "conduction_spin_splitting_meV": 0, "conduction_spin_splitting_coefficient_α_eV_Å": 0}, "ground_state": {"method": "r²SCAN+rVV10", "program": "dft", "energy_above_hull_meV_per_atom": 0, "magnetic_order": "none"}, "notes_on_the_results": {"notes": ["Without the coupling, neither edge is a threefold level that lies clear of the other bands, so no split-off energy is given."]}, "run_times": {"this_property": ["r²SCAN single point, 2 runs (4 atoms): 3 s (108 k-points) and 4 s (392 k-points) on 4 vCPUs (AMD EPYC).", "r²SCAN single point with band energies, 2 runs (4 atoms, 108 k-points): 3 s (bands at 8 k-points) and 4 s (bands at 68 k-points) on 4 vCPUs (AMD EPYC).", "r²SCAN+SOC single point with band energies (4 atoms, 108 k-points, with a search for the band edges over many further k-points): 5 s on 16 vCPUs (Intel Xeon).", "Together these used 2.3 vCPU-minutes."]}}